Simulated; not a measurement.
{"series": "A molecule breaks one of a surface atom's bonds (the etchant: HF; the proton's relay: H₂O; the surface: amorphous Si₂N₂O with 1.7 NH₂, 3.4 OH and 3.4 NH per nm²; the site: 2; the bond: to *N (a back bond); the atom's bonds to the solid: 3)", "what_changes": "the atom's end groups", "about": "These values are gathered from the members' own records, and the series may have further members that aren't given here. A pair of members is compared in the methods that have both. The methods disagree on it if two put it in opposite orders, each by more than any stated margin, and it's otherwise too close to tell if one is within that margin. Signs are counted likewise. A percentage is null where the mean size is within the margin. Agreement between methods doesn't show that they're right.", "quantities": [{"quantity": "the adsorption energy, in eV", "methods_and_checks": ["Plane-wave PAW DFT on slabs in VASP 6.6.1, with no zero-point terms. A learned potential proposed the structures, r²SCAN+rVV10 converged them, and any other method is a single point on those. Where 17 saddles from the same search were set against experiments, mostly for small molecules on silicon and metals, r²SCAN+rVV10's energy from the gas was off by 0.38 eV on average (70% of their mean size), and too low in 16. Against seven measured activation energies of eliminations from silanes, halodisilanes and germanes in the gas, r²SCAN+rVV10 with zero-point terms was off by 0.18 eV on average (8%), and missed our mark on the changes between like reactions (0.28 eV off, or about 100% of their mean size). On those molecules ωB97M-V (7%) and CCSD(T) (5%) met our marks. The highest step of one atom's removal didn't predict the measured activation energies of eight whole etches of Si and SiO₂, and missed our mark. Three of those, all by halogens or their atoms, had a stage for which no path to a stable product was found, and the other five were off by 0.8 eV on average (about 80%). These checks, and any counts of repeated searches, are from calculations in our DFT code, another code. The quickest 26 of 28 steps that were searched afresh in both codes had the same sort of outcome, though in one a search found only a part of the path. Their r²SCAN+rVV10 barriers and other energies differed by a mean 0.018 eV (under 2%), and by at most 0.05 eV but for two reaction energies (0.13 and 0.28 eV), whose searches probably found different products. The other 2 weren't compared. RPBE has no dispersion term, so can put a state that dispersion binds, as it does a large adsorbed molecule, far too high. The methods' agreement is therefore also counted without it."], "members": [{"member": "(NH₂)", "note": "Its own record lists a doubt.", "r²SCAN+rVV10": -1.72, "HSE06-D3(BJ)": -1.58, "rev-vdW-DF2": -1.64, "RPBE": -0.9}, {"member": "F", "note": "Its own record lists a doubt.", "r²SCAN+rVV10": -1.56, "HSE06-D3(BJ)": -1.44, "rev-vdW-DF2": -1.47, "RPBE": -0.78}], "agreement": {"margin": 0.03, "all methods but RPBE": {"on_each_member's_sign": {"agree": 2, "disagree": 0}, "on_each_pair's_order": {"agree": 1, "disagree": 0}}, "all methods": {"on_each_member's_sign": {"agree": 2, "disagree": 0}, "on_each_pair's_order": {"agree": 1, "disagree": 0}}, "HSE06-D3(BJ) against r²SCAN+rVV10": {"on_each_member's_sign": {"agree": 2, "disagree": 0}, "on_each_pair's_order": {"agree": 1, "disagree": 0}, "mean_difference": 0.13, "mean_absolute_difference_as_percent_of_the_mean_size": 7.9, "mean_absolute_difference_in_changes_between_members_as_percent_of_their_mean_size": 12.5}, "rev-vdW-DF2 against r²SCAN+rVV10": {"on_each_member's_sign": {"agree": 2, "disagree": 0}, "on_each_pair's_order": {"agree": 1, "disagree": 0}, "mean_difference": 0.085, "mean_absolute_difference_as_percent_of_the_mean_size": 5.2, "mean_absolute_difference_in_changes_between_members_as_percent_of_their_mean_size": 6.3}, "RPBE against r²SCAN+rVV10": {"on_each_member's_sign": {"agree": 2, "disagree": 0}, "on_each_pair's_order": {"agree": 1, "disagree": 0}, "mean_difference": 0.8, "mean_absolute_difference_as_percent_of_the_mean_size": 48.8, "mean_absolute_difference_in_changes_between_members_as_percent_of_their_mean_size": 25.0}}}]}